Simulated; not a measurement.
{"material": "amorphous Ni₅₂W₃₆N₁₂", "family": "amorphous metals", "design": {"base": "Ni", "second": "W", "second_percent": 36, "third": "N", "third_percent": 12, "fourth": null, "fourth_percent": 0}, "nominal_atomic_percent": {"N": 12.0, "Ni": 52.0, "W": 36.0}, "method": "One cell of this glass, which learned potentials quenched from the melt and DFT then relaxed. One cell's values scatter about the glass's. Where there is nitrogen, springs keep its atoms from pairing while a cell is hot, so a real melt might lose that nitrogen as gas. So fast a quench leaves more disorder than a real glass has, and the composition may really crystallise or unmix. VASP then calculated the cells in r²SCAN at one k-point, without spin. A cell counts as relaxed if no force is over 0.15 eV/Å. For the moduli, our DFT code relaxed the atoms of this cell further, to a tolerance of 0.01 eV/Å, in r²SCAN at one k-point, at VASP's volume and with spin treated as in VASP. No atom moved by more than 0.03 Å. Our DFT code then relaxed the atoms again under each of six strains, at ±1%. A cell gives no moduli if an atom then moves by over 0.15 Å. One k-point is coarse for a metal, so a finer mesh could move the moduli either way. The moduli are Voigt's averages, an upper bound. Neighbours are counted within the mean of their solid-angle shells (but within 0.4 Å of the sum of their covalent radii for a pair with N), and their means are over the atoms. The mean bond length averages each kind of bond's median. The formation energy is from the elements' crystals and molecules, whose runs had their own cutoff and k-meshes, with no correction.", "check_against_measurements": {"summary": "Against measurements on amorphous metals, this method's mean error, and its root-mean-square error in a change, were: density 3% high and 9% (31 cases); Young's modulus 9% low and 17% (58 cases, and 2 with no value). Over amorphous materials of all sorts, they were 1% high and 2% for 50 bond lengths, and 1% high and 13% for 53 coordination numbers. No formation energy or thermal conductivity was compared. Magnetisations were compared almost only for alloys rich in Fe, Co and Ni. The spins start parallel, so a dilute alloy can keep a moment here and really be no ferromagnet, as Co₄₅Y₅₅ did, with 0.12 T. Moduli for which DFT relaxed the atoms under strain, as here, weren't compared with measurements. In those that were, a learned potential proposed how the atoms shift, which relaxes them less fully, and so gives stiffer values. So this record's method is probably further below measured moduli, on average, than that comparison shows.", "properties": {"density": {"bar": "missed, with an error in a change of 9%, against a bar of 5.5% and 80% for predicting no change", "least_change_taken_as_resolved": "10%"}, "Young's modulus": {"bar": "unchecked", "least_change_taken_as_resolved": "22%"}}}, "atoms_in_the_cell": {"N": 12, "Ni": 52, "W": 36}, "density_g_per_cm3": 13.362, "youngs_modulus_gpa": 152.857, "mean_coordination": 11.08, "mean_bond_length_angstrom": 2.57, "formation_energy_ev_per_atom": 0.116, "bulk_modulus_gpa": 240.616, "shear_modulus_gpa": 54.822, "failures": [], "structure_from_the_learned_potential": {"cubic_cell_side_angstrom": 10.699, "positions_angstrom": {"N": [[6.822, 4.911, 5.503], [2.36, 9.791, 5.446], [8.658, 5.515, 8.447], [10.41, 2.989, 5.016], [0.982, 5.034, 6.541], [1.409, 2.85, 9.791], [9.029, 7.36, 6.517], [1.523, 7.425, 5.095], [5.733, 6.932, 9.643], [5.613, 2.546, 5.554], [2.994, 0.45, 7.47], [2.235, 0.595, 0.004]], "Ni": [[1.764, 4.826, 10.08], [3.712, 8.5, 0.505], [2.866, 5.127, 4.377], [3.41, 0.3, 1.517], [9.174, 2.206, 9.367], [2.026, 6.924, 0.993], [5.62, 4.136, 0.764], [5.121, 1.417, 9.203], [3.927, 6.894, 2.601], [5.277, 8.037, 6.67], [7.326, 1.643, 7.638], [0.395, 3.392, 8.301], [1.909, 2.257, 2.672], [8.67, 7.139, 0.446], [10.417, 8.291, 1.916], [5.362, 10.058, 5.311], [0.608, 5.85, 8.205], [2.442, 8.887, 2.503], [9.472, 10.382, 2.991], [9.623, 4.825, 9.916], [4.23, 2.593, 2.23], [0.762, 9.158, 8.564], [5.443, 0.909, 3.262], [4.67, 8.405, 8.925], [7.602, 7.568, 2.773], [9.644, 9.363, 10.286], [0.954, 0.122, 2.341], [5.962, 7.823, 4.381], [3.633, 4.165, 6.976], [9.147, 8.371, 4.304], [4.53, 3.846, 9.184], [1.316, 6.727, 3.325], [2.998, 9.049, 7.19], [6.817, 5.458, 3.64], [6.781, 3.049, 9.505], [7.74, 5.269, 1.491], [9.628, 0.785, 0.793], [9.209, 10.656, 5.35], [6.76, 3.147, 2.905], [5.789, 1.757, 0.778], [4.793, 4.736, 2.947], [2.64, 2.193, 8.174], [4.862, 6.014, 8.071], [7.748, 6.536, 5.504], [8.462, 3.867, 7.721], [0.225, 7.276, 10.192], [10.244, 8.835, 6.5], [0.542, 1.225, 4.503], [6.172, 10.228, 7.847], [7.264, 9.878, 3.842], [5.443, 10.058, 0.14], [7.527, 0.93, 2.138]], "W": [[1.633, 3.13, 5.96], [9.326, 5.999, 3.385], [4.053, 5.892, 10.574], [1.323, 9.473, 0.348], [3.045, 0.432, 4.082], [3.127, 2.543, 0.093], [3.355, 10.453, 9.302], [7.456, 0.528, 10.009], [3.443, 8.159, 4.783], [0.523, 4.167, 3.559], [2.411, 7.403, 9.12], [6.093, 3.794, 7.05], [0.199, 3.072, 0.796], [7.144, 8.51, 9.435], [7.206, 1.481, 4.913], [10.599, 6.454, 5.656], [7.89, 9.385, 1.297], [7.613, 8.969, 6.299], [0.726, 9.259, 4.313], [9.693, 2.015, 6.648], [8.134, 3.048, 0.821], [9.128, 10.434, 8.049], [9.214, 7.411, 8.49], [3.941, 2.929, 4.59], [1.131, 0.223, 6.749], [8.495, 3.924, 4.941], [10.67, 5.615, 1.266], [7.099, 5.488, 9.611], [5.988, 7.271, 1.044], [4.693, 1.213, 6.749], [5.011, 9.306, 2.622], [9.45, 2.169, 3.068], [4.98, 5.838, 5.443], [2.582, 6.413, 6.672], [0.54, 0.932, 9.431], [2.586, 4.618, 1.892]]}}, "structure_relaxed_by_dft": {"cubic_cell_side_angstrom": 10.693, "positions_angstrom": {"N": [[6.8, 4.934, 5.418], [2.364, 9.78, 5.448], [8.682, 5.525, 8.453], [10.407, 2.964, 5.032], [0.964, 5.0, 6.46], [1.43, 2.822, 9.726], [8.96, 7.366, 6.505], [1.527, 7.393, 5.101], [5.785, 6.973, 9.693], [5.607, 2.531, 5.566], [3.035, 0.419, 7.443], [2.23, 0.528, 0.043]], "Ni": [[1.862, 4.776, 9.99], [3.717, 8.513, 0.502], [2.843, 5.231, 4.313], [3.458, 0.282, 1.563], [9.173, 2.238, 9.386], [2.045, 6.942, 0.993], [5.612, 4.119, 0.781], [5.11, 1.406, 9.216], [3.919, 6.921, 2.593], [5.231, 8.037, 6.656], [7.324, 1.655, 7.647], [0.342, 3.415, 8.303], [1.901, 2.269, 2.692], [8.661, 7.176, 0.417], [10.34, 8.28, 1.924], [5.355, 10.072, 5.272], [0.562, 5.804, 8.192], [2.461, 8.887, 2.51], [9.508, 10.431, 3.005], [9.577, 4.783, 9.945], [4.215, 2.607, 2.252], [0.719, 9.168, 8.546], [5.446, 0.929, 3.287], [4.66, 8.354, 8.905], [7.65, 7.545, 2.775], [9.636, 9.387, 10.287], [1.014, 0.119, 2.364], [5.945, 7.797, 4.362], [3.6, 4.117, 7.099], [9.185, 8.361, 4.28], [4.514, 3.829, 9.224], [1.247, 6.741, 3.287], [2.952, 8.942, 7.216], [6.796, 5.465, 3.582], [6.745, 3.038, 9.502], [7.705, 5.3, 1.421], [9.658, 0.82, 0.806], [9.171, 10.636, 5.354], [6.785, 3.164, 2.886], [5.777, 1.712, 0.813], [4.783, 4.745, 2.94], [2.561, 2.112, 8.193], [4.909, 5.998, 8.081], [7.775, 6.521, 5.406], [8.49, 3.87, 7.714], [0.214, 7.287, 10.183], [10.238, 8.851, 6.505], [0.503, 1.178, 4.489], [6.162, 10.225, 7.851], [7.269, 9.857, 3.834], [5.439, 10.051, 0.063], [7.552, 0.964, 2.2]], "W": [[1.658, 3.082, 5.946], [9.32, 5.916, 3.35], [4.073, 5.922, 10.547], [1.28, 9.451, 0.351], [3.056, 0.498, 4.128], [3.091, 2.458, 0.106], [3.323, 10.395, 9.294], [7.497, 0.53, 10.059], [3.427, 8.166, 4.777], [0.558, 4.171, 3.608], [2.378, 7.411, 9.155], [6.11, 3.83, 7.005], [0.261, 3.089, 0.749], [7.146, 8.53, 9.424], [7.22, 1.505, 4.949], [10.581, 6.482, 5.641], [7.88, 9.414, 1.313], [7.603, 8.935, 6.298], [0.737, 9.275, 4.286], [9.715, 1.995, 6.647], [8.096, 3.054, 0.794], [9.073, 10.434, 8.049], [9.218, 7.426, 8.478], [3.934, 3.006, 4.62], [1.167, 0.194, 6.731], [8.483, 3.905, 4.961], [0.009, 5.61, 1.244], [7.086, 5.472, 9.551], [6.005, 7.334, 1.057], [4.717, 1.228, 6.797], [5.049, 9.308, 2.614], [9.489, 2.256, 2.986], [4.949, 5.809, 5.5], [2.564, 6.348, 6.7], [0.506, 0.911, 9.427], [2.59, 4.611, 1.868]]}}, "run_times": ["tight r²SCAN relaxation in our DFT code, 5 runs (100 atoms): 30 to 112 s each on 16 vCPUs (AMD EPYC, Intel Xeon).", "r²SCAN relaxations in our DFT code at a strain of each sign, 22 runs (100 atoms): 61 to 251 s each on 16 vCPUs (AMD EPYC, Intel Xeon)."]}